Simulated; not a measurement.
{"formula": "CaZnTi2O6", "space_group": "C2/c", "property": "refractive index and optical absorption", "method": {"name": "r²SCAN by independent particles, moved to HSE06's gap, without excitons, local fields, phonons or spin–orbit coupling", "program": "dft", "known_error": "In our tests on 54 crystals with direct gaps over 1.2 eV, it missed the refractive index measured below the gap by 3% on average, while Abbe numbers were about a quarter too high, and absorption near the edge was often only half the measured."}, "notes": ["The onsets share the error of HSE06's gap. In our tests on 35 oxides of early transition metals to which it gave over 4 eV, HSE06's gap was always wider than the measured one, mostly an edge of absorption, by 1.0 eV on average.", "Coordinates of k are in the reciprocal axes of the conventional cell.", "The remaining notes are on the crystal's structure and ground state.", "In a wide-gap oxide of Ti, V, Nb, Ta, Mo or W, the gap in r²SCAN is typically 0 to 15% below the measured edge of absorption, by our tests."], "structure": {"cell": {"a": 9.318, "b": 10.58, "c": 6.095, "beta": 114.59}, "sites": [["Ca", "4e", 0, 0.1013, 0.25], ["Zn", "4e", 0, 0.7995, 0.25], ["Ti", "8f", 0.1505, 0.4185, 0.1846], ["O", "8f", 0.1033, 0.2602, 0.0761], ["O", "8f", 0.1161, 0.4509, 0.4613], ["O", "8f", 0.1348, 0.0752, 0.6763]], "relaxed_in": "r²SCAN", "starting_structure": "a calculated one from the Alexandria database"}, "values": {"refractive_index_at_long_wavelengths": 1.92, "electronic_permittivity": 3.69, "refractive_index_at_589_nm": 1.96, "refractive_index_at_589_nm_by_polarisation": {"at 24° from c": 1.93, "at 49° from a": 1.97, "along b": 1.98}, "birefringence_at_long_wavelengths": 0.04, "birefringence_at_589_nm": 0.042, "abbe_number": 32, "onset_of_direct_absorption_at_1_per_μm_eV": 5.18, "onset_above_band_gap_eV": 0.03, "onset_of_direct_absorption_at_10_per_μm_eV": 5.54, "direct_absorption_at_589_nm_per_μm": 0, "efficiency_of_an_ideal_solar_cell_0.5_μm_thick_by_direct_absorption_percent": 0.0}, "ground_state": {"method": "r²SCAN", "program": "dft", "energy_above_hull_meV_per_atom": 58, "magnetic_order": "none"}, "notes_on_the_results": {"notes": ["Every transition is moved up by 1.28 eV, which makes the least direct gap 5.18 eV, as in HSE06. The band gap in HSE06 is 5.15 eV, and without phonons nothing is absorbed between the two.", "The transition across r²SCAN's least direct gap, at a point near k = (0.04, 0.97, −0.16), is weak: its Kane energy 2|p|²/m is 0.25 eV, as a mean over polarisations. The first transition at that point whose mean Kane energy is 1 eV or more lies 1.49 eV higher.", "Some polarisation reaches 1 per μm at 5.18 eV, and at 5.36 eV all of them do, a spread of 0.18 eV. The first polarisation lies at 22° from c and the last at 38° from a, 81° apart.", "Up to 12 eV, the mean ε₂, smoothed, has peaks of 4.9 at 6.6 eV, 5.2 at 8.7 eV and 3.9 at 10.4 eV."]}, "run_times": {"this_property": ["HSE06 single point with band energies (20 atoms, 3×3×3 k-mesh, bands at 8 k-points): 28 s on 16 vCPUs (AMD EPYC).", "r²SCAN single point with independent-particle optics, 2 runs (20 atoms, 60 k-points): 24 s (1 k-point for the optics, 65 empty bands) and 7.6 min (90 empty bands) on 4 vCPUs (AMD EPYC).", "Together these used 39 vCPU-minutes."]}}